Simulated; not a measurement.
{"formula": "C18H12N2O4Zn", "space_group": "P-1", "property": "electric field gradients and quadrupole couplings", "method": {"name": "r²SCAN+rVV10", "program": "dft", "known_error": "In our tests on 74 crystals, 83 quadrupole couplings of various elements lay typically 10% from the measured ones, and within 25% four times in five, though small ones can be far off."}, "notes": ["The gradients are for atoms at rest. Vzz is the tensor's principal value of largest size. A coupling is the size of eQVzz/h, for the isotope's tabulated quadrupole moment Q (Stone, IAEA, INDC(NDS)-0833, 2021). A site's number counts its element's sites in the structure's order.", "Our tests had no ²H, and no ¹⁴N in a molecule. Where water or a CH₃, NH₃ or NH₄ group turns, a measured coupling is an average, and can be far smaller.", "The remaining notes are on the crystal's structure and ground state.", "The gap in r²SCAN+rVV10 is typically 20 to 30% too narrow, by our tests."], "caution": "Some of these results are doubtful; see the notes after them.", "values": {"sites": {"N1": {"Vzz_1e21_V_per_m2": -7.55, "asymmetry": 0.28, "Vzz_axis": "at 58° to its shortest bond (to C)", "isotope": "14N", "quadrupole_coupling_size_MHz": 3.73, "highest_NQR_line_MHz": 3.06}, "N2": {"Vzz_1e21_V_per_m2": -7.04, "asymmetry": 0.22, "Vzz_axis": "at 58° to its shortest bond (to C)", "isotope": "14N", "quadrupole_coupling_size_MHz": 3.48, "highest_NQR_line_MHz": 2.8}, "H1": {"Vzz_1e21_V_per_m2": 2.81, "asymmetry": 0.05, "isotope": "2H", "quadrupole_coupling_size_MHz": 0.194, "highest_NQR_line_MHz": 0.148}, "H2": {"Vzz_1e21_V_per_m2": 2.74, "asymmetry": 0.02, "isotope": "2H", "quadrupole_coupling_size_MHz": 0.189, "highest_NQR_line_MHz": 0.143}, "H3": {"Vzz_1e21_V_per_m2": 2.69, "asymmetry": 0.06, "isotope": "2H", "quadrupole_coupling_size_MHz": 0.186, "highest_NQR_line_MHz": 0.142}, "H4": {"Vzz_1e21_V_per_m2": 2.9, "asymmetry": 0.03, "isotope": "2H", "quadrupole_coupling_size_MHz": 0.2, "highest_NQR_line_MHz": 0.152}, "H5": {"Vzz_1e21_V_per_m2": 2.86, "asymmetry": 0.05, "isotope": "2H", "quadrupole_coupling_size_MHz": 0.197, "highest_NQR_line_MHz": 0.15}, "H6": {"Vzz_1e21_V_per_m2": 2.9, "asymmetry": 0.06, "isotope": "2H", "quadrupole_coupling_size_MHz": 0.2, "highest_NQR_line_MHz": 0.153}, "H7": {"Vzz_1e21_V_per_m2": 2.63, "asymmetry": 0.08, "isotope": "2H", "quadrupole_coupling_size_MHz": 0.182, "highest_NQR_line_MHz": 0.14}, "H8": {"Vzz_1e21_V_per_m2": 2.8, "asymmetry": 0.07, "isotope": "2H", "quadrupole_coupling_size_MHz": 0.194, "highest_NQR_line_MHz": 0.149}, "H9": {"Vzz_1e21_V_per_m2": 2.86, "asymmetry": 0.08, "isotope": "2H", "quadrupole_coupling_size_MHz": 0.198, "highest_NQR_line_MHz": 0.152}, "H10": {"Vzz_1e21_V_per_m2": 2.92, "asymmetry": 0.07, "isotope": "2H", "quadrupole_coupling_size_MHz": 0.202, "highest_NQR_line_MHz": 0.155}, "H11": {"Vzz_1e21_V_per_m2": 2.82, "asymmetry": 0.08, "isotope": "2H", "quadrupole_coupling_size_MHz": 0.195, "highest_NQR_line_MHz": 0.15}, "H12": {"Vzz_1e21_V_per_m2": 2.86, "asymmetry": 0.07, "isotope": "2H", "quadrupole_coupling_size_MHz": 0.197, "highest_NQR_line_MHz": 0.151}, "Zn": {"Vzz_1e21_V_per_m2": -3.09, "asymmetry": 0.97, "isotope": "67Zn", "quadrupole_coupling_size_MHz": 9.12, "highest_NQR_line_MHz": 2.42}, "C1": {"Vzz_1e21_V_per_m2": 3.64, "asymmetry": 0.37}, "C2": {"Vzz_1e21_V_per_m2": 3.8, "asymmetry": 0.14}, "C3": {"Vzz_1e21_V_per_m2": 3.69, "asymmetry": 0.28}, "C4": {"Vzz_1e21_V_per_m2": 3.36, "asymmetry": 0.78}, "C5": {"Vzz_1e21_V_per_m2": 2.52, "asymmetry": 0.45}, "C6": {"Vzz_1e21_V_per_m2": 2.54, "asymmetry": 0.36}, "C7": {"Vzz_1e21_V_per_m2": 3.51, "asymmetry": 0.04}, "C8": {"Vzz_1e21_V_per_m2": 3.33, "asymmetry": 0.1}, "C9": {"Vzz_1e21_V_per_m2": 2.75, "asymmetry": 0.2}, "C10": {"Vzz_1e21_V_per_m2": 3.38, "asymmetry": 0.24}, "C11": {"Vzz_1e21_V_per_m2": 3.09, "asymmetry": 0.72}, "C12": {"Vzz_1e21_V_per_m2": 3.25, "asymmetry": 0.81}, "C13": {"Vzz_1e21_V_per_m2": 3.34, "asymmetry": 0.8}, "C14": {"Vzz_1e21_V_per_m2": 2.61, "asymmetry": 0.18}, "C15": {"Vzz_1e21_V_per_m2": 3.38, "asymmetry": 0.34}, "C16": {"Vzz_1e21_V_per_m2": 2.75, "asymmetry": 0.08}, "C17": {"Vzz_1e21_V_per_m2": 3.08, "asymmetry": 0.13}, "C18": {"Vzz_1e21_V_per_m2": 3.4, "asymmetry": 0.35}, "O1": {"Vzz_1e21_V_per_m2": -10.9, "asymmetry": 0.7, "isotope": "17O", "quadrupole_coupling_size_MHz": 6.78, "highest_NQR_line_MHz": 1.88}, "O2": {"Vzz_1e21_V_per_m2": -14.5, "asymmetry": 0.55, "isotope": "17O", "quadrupole_coupling_size_MHz": 9.0, "highest_NQR_line_MHz": 2.57}, "O3": {"Vzz_1e21_V_per_m2": -11.9, "asymmetry": 0.75, "isotope": "17O", "quadrupole_coupling_size_MHz": 7.35, "highest_NQR_line_MHz": 2.03}, "O4": {"Vzz_1e21_V_per_m2": -10.7, "asymmetry": 0.7, "isotope": "17O", "quadrupole_coupling_size_MHz": 6.64, "highest_NQR_line_MHz": 1.85}}}, "structure": {"cell": {"a": 8.83, "b": 10.081, "c": 9.8, "alpha": 80.39, "beta": 74.82, "gamma": 71.76}, "sites": [["N", "2i", 0.1442, 0.3633, 0.209], ["N", "2i", 0.2478, 0.6477, 0.4267], ["H", "2i", 0.0224, 0.5538, 0.1223], ["H", "2i", 0.0968, 0.0922, 0.569], ["H", "2i", 0.1785, 0.864, 0.3904], ["H", "2i", 0.2051, 0.2707, 0.8858], ["H", "2i", 0.1878, 0.843, 0.9536], ["H", "2i", 0.2249, 0.0477, 0.0399], ["H", "2i", 0.2377, 0.5594, 0.905], ["H", "2i", 0.2857, 0.1736, 0.2807], ["H", "2i", 0.3378, 0.4326, 0.4453], ["H", "2i", 0.3799, 0.8708, 0.1621], ["H", "2i", 0.4554, 0.5803, 0.779], ["H", "2i", 0.5172, 0.1601, 0.0707], ["Zn", "2i", 0.0605, 0.6381, 0.6134], ["C", "2i", 0.1372, 0.3316, 0.6255], ["C", "2i", 0.1265, 0.0824, 0.6714], ["C", "2i", 0.1074, 0.8372, 0.7073], ["C", "2i", 0.135, 0.4694, 0.1066], ["C", "2i", 0.1521, 0.1955, 0.7171], ["C", "2i", 0.1396, 0.9558, 0.7566], ["C", "2i", 0.188, 0.1817, 0.8502], ["C", "2i", 0.1793, 0.9419, 0.8879], ["C", "2i", 0.2011, 0.0556, 0.9352], ["C", "2i", 0.2576, 0.4723, 0.9859], ["C", "2i", 0.2814, 0.2565, 0.1943], ["C", "2i", 0.2606, 0.7677, 0.348], ["C", "2i", 0.3502, 0.5272, 0.3788], ["C", "2i", 0.3725, 0.7705, 0.2192], ["C", "2i", 0.3984, 0.3589, 0.9669], ["C", "2i", 0.4099, 0.2499, 0.0761], ["C", "2i", 0.465, 0.521, 0.2518], ["C", "2i", 0.4773, 0.6449, 0.1673], ["O", "2i", 0.0085, 0.8644, 0.6268], ["O", "2i", 0.1069, 0.3398, 0.5057], ["O", "2i", 0.1601, 0.4314, 0.6734], ["O", "2i", 0.1794, 0.7126, 0.7461]], "relaxed_in": "r²SCAN+rVV10", "starting_structure": "a measured one from the Crystallography Open Database"}, "ground_state": {"method": "r²SCAN+rVV10", "program": "dft", "energy_above_hull_meV_per_atom": 199, "magnetic_order": "none"}, "notes_on_the_results": {"notes": ["By Löwdin's projections, N1's p orbital along the axis of Vzz holds 1.59 electrons, and the two across it 1.18 each on average; N2's p orbital along the axis of Vzz holds 1.58 electrons, and the two across it 1.19 each on average. These counts move charge from anions to cations, so they compare only between sites with like neighbours, and to about 0.03 electron. In our tests such counts followed large changes of a gradient, but not always those of about 10%.", "Where the asymmetry is near 1, Vzz's sign and axis say little.", "The remaining notes are on the crystal's structure and ground state.", "The crystal's relaxation moved far from the starting structure.", "Its volume ends 6% smaller than in the measured structure from which it began. The calculation leaves out thermal and zero-point expansion."]}, "run_times": {"this_property": ["r²SCAN+rVV10 single point with electric field gradients (74 atoms, 60 k-points): 39 s on 16 vCPUs (AMD EPYC).", "r²SCAN+rVV10 single point (74 atoms, 60 k-points): 65 s on 16 vCPUs (AMD EPYC).", "Together these used 28 vCPU-minutes."]}}